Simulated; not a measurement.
{"formula": "Pd3Bi2Te2", "space_group": "C2/m", "property": "plasma frequency and Fermi velocity", "method": {"name": "r²SCAN", "program": "The DFT code and BoltzTraP2 26.3.1", "known_error": "In our tests on 28 metals, its plasma frequencies missed the measured ones by 13% in the median and were mostly too high, most of all in the magnets Fe and FeSn, at 1.7 and 2.6 times the measured."}, "notes": ["BoltzTraP2 interpolated the bands from 485 irreducible k-points. The sums over the Fermi surface are at 300 K, without spin–orbit coupling. The plasma frequency is Drude's, unscreened. All electrons are taken to have one mean free path λ, which isn't calculated. Correlations that make electrons heavier are left out."], "caution": "The crystal's structure or ground state is in some doubt; see the notes after the results.", "structure": {"cell": {"a": 11.908, "b": 8.815, "c": 8.779, "beta": 132.92}, "sites": [["Pd", "4e", 0.25, 0.25, 0], ["Pd", "4g", 0, 0.2071, 0], ["Pd", "4i", 0.2175, 0, 0.6868], ["Bi", "4i", 0.0178, 0, 0.766], ["Bi", "4i", 0.4645, 0, 0.1529], ["Te", "8j", 0.2059, 0.297, 0.6671]], "relaxed_in": "r²SCAN", "starting_structure": "a calculated one, made by putting other elements into a structure from the Materials Project or the Crystallography Open Database and relaxing it with the learned potential PET-OMat"}, "values": {"plasma_frequency_eV": 3.29, "rms_fermi_velocity_1e5_m_per_s": 6.08, "resistivity_times_mean_free_path_1e-16_ohm_m2": 28.6, "lowest_plasma_frequency_eV": 3.17, "highest_plasma_frequency_eV": 3.44, "resistivity_times_mean_free_path_along_best_axis_1e-16_ohm_m2": 26.6, "resistivity_times_mean_free_path_along_worst_axis_1e-16_ohm_m2": 30.5}, "ground_state": {"method": "r²SCAN", "program": "dft", "energy_above_hull_meV_per_atom": 35, "magnetic_order": "none"}, "notes_on_the_results": {"notes": ["The plasma frequency is 3.44 eV at 13° from a, 3.27 at 13° from the normal to the ab plane and 3.17 along b, with a root mean square of 3.29. On their own k-mesh, these sums have 0.27 states per eV and atom at the Fermi level.", "The resistivity times λ is 26.6 × 10⁻¹⁶ Ω m² at 17° from a, 29.1 at 17° from the normal to the ab plane and 30.5 along b, with a harmonic mean of 28.6.", "The remaining notes are on the crystal's structure and ground state.", "Learned potentials relaxed some other structures of this formula and put them higher, and DFT didn't calculate them, so one may still be lower.", "Spin–orbit coupling takes the ground state's density of states at the Fermi level from 0.27 to 0.35 per eV per atom."]}, "run_times": {"this_property": ["r²SCAN single point with band energies, 5 runs (14 atoms, 150 k-points): from 18 s (bands at 76 k-points) to 66 s (bands at 485 k-points) on 16 vCPUs, summing to 3.4 min.", "BoltzTraP2, band interpolation and Boltzmann transport, 3 runs (14 atoms, 8 bands): from 5 s (76 irreducible k-points) to 9 s (485 irreducible k-points) on 4 vCPUs (AMD EPYC), summing to 20 s.", "Together these used 55 vCPU-minutes."]}}